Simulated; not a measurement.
{"formula": "YIn(AsO4)2", "space_group": "I-4m2", "property": "Raman spectrum", "method": {"name": "harmonic modes at Γ, from force constants, Born charges and Raman tensors by perturbation theory in r²SCAN, with Placzek's formula for a powder's areas at 532 nm and 300 K, off resonance", "program": "The DFT code, with our own scripts for the modes, their symmetries and their areas", "known_error": "In our tests on 40 insulators, half of 110 measured Raman lines were met within 1.4%, and nine in ten within 7%; the line of largest area was the one that is measured strongest in 8 of 10 crystals (whose spectra we took from memory), and no efficiency was set against a measured one."}, "notes": ["Strongest means of largest area. Widths aren't calculated, and a narrow line may stand taller.", "Only a few kinds of bond are examined in naming a mode's motion, so it may also stretch others.", "Stability away from Γ wasn't calculated.", "The remaining notes are on the crystal's structure and ground state.", "The gap in r²SCAN is typically 20 to 30% too narrow, by our tests."], "structure": {"cell": {"a": 6.975, "c": 6.228}, "sites": [["Y", "2a", 0, 0, 0], ["In", "2c", 0, 0.5, 0.25], ["As", "2b", 0, 0, 0.5], ["As", "2d", 0, 0.5, 0.75], ["O", "8i", 0.1842, 0, 0.6769], ["O", "8i", 0.3198, 0, 0.0698]], "relaxed_in": "r²SCAN", "starting_structure": "a calculated one, made by putting other elements into a structure from the Materials Project or the Crystallography Open Database and relaxing it with the learned potential PET-OMat"}, "values": {"lines_allowed_by_symmetry": 22, "strongest_line_cm-1": 902, "strongest_line_percent_of_area": 33, "strongest_line_efficiency_1e-9_per_cm_per_sr": 140, "total_efficiency_1e-9_per_cm_per_sr": 440, "lines": [{"frequency_cm-1": 126, "symmetry": "E", "area_percent_of_strongest": 3, "kinetic_energy_and_motion": "As 42%, In 25%, O 19%; shifts AsO₄ groups"}, {"frequency_cm-1": 141, "symmetry": "B2", "area_percent_of_strongest": 4, "kinetic_energy_and_motion": "In 57%, Y 25%"}, {"frequency_cm-1": 144, "symmetry": "E", "area_percent_of_strongest": 21, "kinetic_energy_and_motion": "O 74%, In 21%; turns AsO₄ groups"}, {"frequency_cm-1": 187, "symmetry": "E", "area_percent_of_strongest": 7, "kinetic_energy_and_motion": "O 38%, As 24%, In 23%"}, {"frequency_cm-1": 213, "symmetry": "B1", "area_percent_of_strongest": 9, "kinetic_energy_and_motion": "O 100%; bends AsO₄ groups"}, {"frequency_cm-1": 232, "symmetry": "B2", "area_percent_of_strongest": 1, "kinetic_energy_and_motion": "O 37%, As 36%, In 17%; shifts AsO₄ groups"}, {"frequency_cm-1": 248, "symmetry": "E", "area_percent_of_strongest": 8, "kinetic_energy_and_motion": "Y 46%, O 30%, As 19%"}, {"frequency_cm-1": 289, "symmetry": "B2", "area_percent_of_strongest": "<1", "kinetic_energy_and_motion": "Y 46%, As 28%, O 26%; stretches Y–O"}, {"frequency_cm-1": 301, "symmetry": "E", "area_percent_of_strongest": "<1", "kinetic_energy_and_motion": "O 74%, As 22%"}, {"frequency_cm-1": 331, "symmetry": "E", "area_percent_of_strongest": "<1", "kinetic_energy_and_motion": "O 87%; bends AsO₄ groups"}, {"frequency_cm-1": 331, "symmetry": "B1", "area_percent_of_strongest": "<1", "kinetic_energy_and_motion": "O 100%; bends AsO₄ groups"}, {"frequency_cm-1": 407, "symmetry": "A1", "area_percent_of_strongest": 34, "kinetic_energy_and_motion": "O 100%; bends AsO₄ groups"}, {"frequency_cm-1": 429, "symmetry": "E", "area_percent_of_strongest": 8, "kinetic_energy_and_motion": "O 86%; bends AsO₄ groups"}, {"frequency_cm-1": 451, "symmetry": "B2", "area_percent_of_strongest": "<1", "kinetic_energy_and_motion": "O 62%, As 36%; bends AsO₄ groups"}, {"frequency_cm-1": 485, "symmetry": "A1", "area_percent_of_strongest": 8, "kinetic_energy_and_motion": "O 100%; bends AsO₄ groups"}, {"frequency_cm-1": 515, "symmetry": "B2", "area_percent_of_strongest": "<1", "kinetic_energy_and_motion": "O 77%, As 23%; bends AsO₄ groups"}, {"frequency_cm-1": 776, "symmetry": "E", "area_percent_of_strongest": 3, "kinetic_energy_and_motion": "O 82%, As 18%; stretches As–O antisymmetrically"}, {"frequency_cm-1": 830, "symmetry": "E", "area_percent_of_strongest": 32, "kinetic_energy_and_motion": "O 84%, As 16%; stretches As–O antisymmetrically"}, {"frequency_cm-1": 831, "symmetry": "B2", "area_percent_of_strongest": 6, "kinetic_energy_and_motion": "O 81%, As 19%; stretches As–O antisymmetrically"}, {"frequency_cm-1": 849, "symmetry": "A1", "area_percent_of_strongest": 49, "kinetic_energy_and_motion": "O 100%; stretches As–O symmetrically"}, {"frequency_cm-1": 889, "symmetry": "B2", "area_percent_of_strongest": 6, "kinetic_energy_and_motion": "O 84%, As 16%; stretches As–O antisymmetrically"}, {"frequency_cm-1": 902, "symmetry": "A1", "area_percent_of_strongest": 100, "kinetic_energy_and_motion": "O 100%; stretches As–O symmetrically"}], "optical_modes_by_where_symmetry_allows_them": {"Raman": "4A1 + 2B1", "Raman and infrared": "7B2 + 9E", "neither Raman nor infrared": "2A2"}, "mean_electronic_permittivity": 3.54}, "ground_state": {"method": "r²SCAN", "program": "dft", "energy_above_hull_meV_per_atom": 27, "magnetic_order": "none"}, "notes_on_the_results": {"notes": ["In the vibration at 902 cm⁻¹, with the largest move of an atom taken as 0.1 Å, the first-order changes of length include +0.02 to +0.10 Å for As–O (1.69 Å long) and −0.09 to −0.01 Å for Y–O (2.27 to 2.39 Å long, and changing most at 2.27).", "For the three strongest lines, the sites with at least 15% of the kinetic energy are: O2 (97%) in the A1 line at 902 cm⁻¹; O1 (97%) in the A1 line at 849 cm⁻¹; O2 (62%) and O1 (38%) in the A1 line at 407 cm⁻¹. An element's sites are numbered in the structure's order.", "Polar modes are given at their transverse frequencies, with only the Raman area that is scattered within about 15 cm⁻¹ of those. Their longitudinal and oblique waves scatter at other frequencies, up to 940 cm⁻¹, and are left out of the lines, the total and the shares."]}, "run_times": {"this_property": ["r²SCAN DFPT Γ-point phonons, permittivity and Born charges with their ground state (12 atoms, 4×4×4 k-mesh, further k-points of its own for the field's response): 26 s on 16 vCPUs (Intel Xeon).", "r²SCAN DFPT Raman tensors and χ⁽²⁾ with their ground state (12 atoms, 3×3×3 k-mesh, 5×5×5 k-mesh for the density and further k-points of its own for the field's response): 41 s on 16 vCPUs (Intel Xeon).", "Together these used 18 vCPU-minutes."]}}